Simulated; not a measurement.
{"material": "YAs on β-Ga₂O₃(100)", "family": "contacts to zinc oxide and gallium oxide", "design": {"semiconductor": "beta-Ga2O3", "face": "(100)", "contact": "YAs"}, "name": "YAs on β-Ga₂O₃(100)", "semiconductor": "beta-Ga2O3", "semiconductor_face": "(100)", "contact": "YAs", "contact_structure": "rock salt", "contact_space_group": "Fm-3m", "spin": "none, so any magnetic order is left out", "terminating_element": null, "segregated_element": null, "method": "Periodic cells of alternating semiconductor and contact, each with two interfaces and its own orientation of the contact, which takes the strain. The learned potential PET-MAD chose each cell's endings and arrangement. The DFT code then relaxed all but the semiconductor's middle in r²SCAN (PAW, 480 eV). A barrier joins r²SCAN's Fermi level to the bulk's HSE06 band edges through the electrostatic potential in that middle. It and the interface energy are means of the cell's two interfaces. The interface energy is against the bulk semiconductor and the strained contact, whose strain energy is the learned potential's, at the chemical potentials given, and against the pure element for any added atoms. A relaxation has settled once its forces are under 0.12 eV/Å and the next step promises under 0.03 eV, or once they are under 0.35 eV/Å and two steps have gained under 0.03 eV.", "check_against_measurements": {"summary": "This method failed its comparison with measurements on such contacts. Against published electron barriers of 28 contacts on ZnO and β-Ga₂O₃, it was 0.57 eV off (root mean square), and 0.28 eV too low on average. The difference between two contacts was 0.75 eV off, which is worse than the 0.25 eV of predicting none, as it makes barriers vary with the metal far more than measured ones do. Compounds and interface energies are unchecked. That comparison came before the search was made to favour stoichiometric faces, and a rerun of most of its cases was still worse than predicting none. The calculated gaps of ZnO and β-Ga₂O₃ are only 2.50 and 4.19 eV, against a measured 3.35 (as quoted in Allen's thesis, University of Canterbury, 2008) and 4.88 (as quoted by Mock et al., Physical Review B 96, 245205, 2017), so hole barriers are probably too low. So these values are this method's, and aren't known to be a real contact's.", "properties": {}}, "notes": ["arsenic's chemical potential is against its layers as r²SCAN relaxed them, which lie much further apart than in grey arsenic", "every interface is clean and at 0 K; the search lets the outer 3 to 4 Å of each crystal mix, which for a reactive metal can take up most or all of the contact, as that may be only 11 Å thick", "the search is short and can miss the lowest arrangement, and the barriers have no image lowering or band bending", "the k-mesh is shifted to leave out the zone's centre, so states at a band's very edge aren't sampled; a negative barrier means that the Fermi level lies in the band, and its size is rough"], "caution": "Some of these results are doubtful; see the notes after them.", "electron_barrier_eV": 1.87, "hole_barrier_eV": 2.31, "hse06_band_gap_eV": 4.19, "interface_energy_J_per_m2": -2.76, "values_are": "means over the cells", "cells_without_a_result": 0, "barrier_standard_error_eV": 2.28, "barrier_standard_error_is": "from the difference between a cell's two interfaces", "chemical_potentials_against_the_elements_eV": {"Ga": -2.61, "O": -1.74, "Y": -1.83, "As": -1.83}, "cells": [{"contact_face": "(100)", "contact_strains_percent": [4.3, -0.3], "area_angstrom2": 35.3, "formula": "As9Ga29O51Y12", "electron_barrier_eV": 1.87, "hole_barrier_eV": 2.31, "interface_energy_J_per_m2": -2.76, "rough_electron_barriers_at_the_semiconductors_upper_and_lower_faces_from_the_field_in_its_middle_eV": [4.16, -0.41], "depth_of_the_deepest_atom_whose_bonding_differs_from_the_bulks_angstrom": 3.7, "k_mesh": [6, 4, 1], "largest_force_eV_per_angstrom": 0.093, "relaxation_settled": true, "thickest_mixed_layer_angstrom": 2.0, "contact_atoms": 21, "contact_atoms_over_3.6_angstrom_from_the_semiconductors": 9, "structure_from_the_learned_potential": {"lattice_angstrom": [[0.0, 5.808, 0.0], [-6.077, 0.0, 0.0], [2.921, -2.079, 39.623]], "species": ["As", "Y", "Y", "As", "O", "Y", "As", "Y", "O", "Y", "O", "O", "O", "Ga", "O", "Ga", "O", "Ga", "Ga", "O", "O", "O", "O", "Ga", "Ga", "Ga", "Ga", "O", "O", "O", "O", "O", "O", "O", "O", "Ga", "Ga", "Ga", "Ga", "O", "O", "O", "O", "Ga", "Ga", "Ga", "Ga", "O", "O", "O", "O", "O", "O", "O", "O", "Ga", "Ga", "Ga", "Ga", "O", "O", "O", "O", "Ga", "Ga", "Ga", "Ga", "O", "O", "O", "O", "O", "O", "O", "O", "Ga", "Ga", "Ga", "Ga", "O", "O", "O", "O", "Y", "Y", "Ga", "O", "O", "O", "O", "Y", "As", "As", "Y", "Y", "As", "As", "Y", "Y", "As", "As"], "cartesian_positions_angstrom": [[-4.292, 3.638, -17.141], [-1.261, 3.74, -17.079], [-4.318, 0.738, -17.073], [-1.314, 0.845, -16.992], [-1.018, 3.713, -14.929], [-4.704, 3.535, -14.246], [-4.374, 0.54, -14.215], [-1.544, 1.874, -13.917], [-2.96, 3.214, -12.892], [-1.529, 4.815, -12.925], [-0.115, 3.125, -12.704], [-1.521, 0.902, -11.632], [-4.53, 1.71, -10.957], [-3.176, 3.031, -10.877], [-4.553, 4.367, -10.909], [-5.935, 3.018, -10.832], [-1.543, 4.063, -10.799], [-4.545, 0.15, -9.996], [-1.521, -0.004, -10.008], [-6.091, 0.103, -9.011], [-0.011, 2.853, -8.939], [-3.014, 0.107, -8.995], [-3.034, 2.858, -8.945], [-4.554, 2.916, -7.876], [-1.527, 2.919, -7.872], [-6.08, 5.752, -7.041], [-3.034, 5.75, -7.037], [-4.558, 4.543, -7.055], [-1.517, 4.54, -7.038], [-4.558, 1.34, -6.904], [-1.518, 1.347, -6.891], [-3.04, 0.146, -5.076], [0.003, 0.147, -5.076], [-3.038, 2.77, -4.931], [0.0, 2.77, -4.931], [-1.519, 1.561, -4.864], [-4.557, 1.561, -4.864], [-3.038, 4.38, -4.054], [0.0, 4.38, -4.054], [-1.519, 4.423, -3.02], [-4.557, 4.423, -3.02], [-1.519, 1.426, -2.931], [-4.557, 1.426, -2.931], [0.0, 1.469, -1.897], [-3.038, 1.469, -1.897], [-1.519, 4.288, -1.087], [-4.557, 4.288, -1.087], [0.0, 3.079, -1.02], [-3.038, 3.079, -1.02], [0.0, 5.69, -0.913], [-3.038, 5.69, -0.913], [-1.519, 4.504, 0.913], [-4.557, 4.504, 0.913], [-1.519, 1.308, 1.02], [-4.557, 1.308, 1.02], [0.0, 0.099, 1.087], [-3.038, 0.099, 1.087], [-1.519, 2.918, 1.897], [-4.557, 2.918, 1.897], [0.0, 2.961, 2.931], [-3.038, 2.961, 2.931], [0.0, 5.772, 3.02], [-3.038, 5.772, 3.02], [-4.557, 0.006, 4.054], [-1.519, 0.006, 4.054], [0.0, 2.826, 4.864], [-3.038, 2.826, 4.864], [-4.557, 1.616, 4.931], [-1.519, 1.616, 4.931], [-4.569, 4.204, 5.005], [-1.491, 4.225, 5.041], [-3.089, 5.651, 6.764], [-3.039, 3.072, 6.824], [-6.026, 2.975, 6.876], [-6.035, 5.575, 6.995], [-1.561, 4.486, 7.052], [-4.57, 4.346, 7.222], [-2.895, 1.44, 7.613], [-5.864, 1.372, 7.846], [-1.389, 1.587, 8.775], [-4.294, 1.252, 8.831], [-1.936, 4.603, 8.9], [-4.86, 3.953, 9.165], [-0.799, 3.41, 10.222], [-2.711, 0.342, 10.306], [-4.041, 3.354, 10.747], [-2.554, 2.398, 11.14], [-1.067, 5.263, 11.491], [-5.384, 2.305, 11.559], [-4.085, 5.033, 11.634], [-5.629, 0.396, 12.462], [-4.835, 3.675, 14.59], [-0.979, 2.523, 14.583], [-1.352, 4.481, 16.72], [-4.488, 1.696, 16.74], [-4.427, 4.615, 16.833], [-1.425, 1.554, 16.792], [-1.384, 1.639, 19.673], [-4.457, 4.523, 19.745], [-4.419, 1.629, 19.596], [-1.414, 4.53, 19.6]]}, "structure_relaxed_in_r2scan": {"lattice_angstrom": [[0.0, 5.808, 0.0], [-6.077, 0.0, 0.0], [2.89, -2.098, 39.56]], "species": ["As", "Y", "Y", "As", "O", "Y", "As", "Y", "O", "Y", "O", "O", "O", "Ga", "O", "Ga", "O", "Ga", "Ga", "O", "O", "O", "O", "Ga", "Ga", "Ga", "Ga", "O", "O", "O", "O", "O", "O", "O", "O", "Ga", "Ga", "Ga", "Ga", "O", "O", "O", "O", "Ga", "Ga", "Ga", "Ga", "O", "O", "O", "O", "O", "O", "O", "O", "Ga", "Ga", "Ga", "Ga", "O", "O", "O", "O", "Ga", "Ga", "Ga", "Ga", "O", "O", "O", "O", "O", "O", "O", "O", "Ga", "Ga", "Ga", "Ga", "O", "O", "O", "O", "Y", "Y", "Ga", "O", "O", "O", "O", "Y", "As", "As", "Y", "Y", "As", "As", "Y", "Y", "As", "As"], "cartesian_positions_angstrom": [[-4.297, 3.664, -17.108], [-1.285, 3.765, -17.066], [-4.332, 0.762, -17.043], [-1.325, 0.859, -16.95], [-1.025, 3.712, -14.904], [-4.705, 3.552, -14.265], [-4.489, 0.555, -14.163], [-1.517, 1.867, -13.931], [-2.959, 3.223, -12.887], [-1.512, 4.817, -12.945], [-0.119, 3.135, -12.689], [-1.536, 0.912, -11.617], [-4.532, 1.713, -10.922], [-3.167, 3.023, -10.906], [-4.549, 4.355, -10.881], [-5.936, 3.017, -10.834], [-1.543, 4.068, -10.796], [-4.547, 0.142, -9.99], [-1.527, -0.007, -10.008], [-6.097, 0.099, -9.001], [-0.012, 2.857, -8.93], [-3.015, 0.106, -8.98], [-3.026, 2.862, -8.944], [-4.548, 2.913, -7.892], [-1.527, 2.919, -7.874], [-6.078, 5.75, -7.042], [-3.034, 5.747, -7.036], [-4.558, 4.538, -7.051], [-1.516, 4.537, -7.023], [-4.558, 1.339, -6.9], [-1.518, 1.344, -6.884], [-3.042, 0.15, -5.071], [0.004, 0.149, -5.072], [-3.038, 2.77, -4.931], [0.0, 2.77, -4.931], [-1.519, 1.561, -4.864], [-4.557, 1.561, -4.864], [-3.038, 4.38, -4.054], [0.0, 4.38, -4.054], [-1.519, 4.423, -3.02], [-4.557, 4.423, -3.02], [-1.519, 1.426, -2.931], [-4.557, 1.426, -2.931], [0.0, 1.469, -1.897], [-3.038, 1.469, -1.897], [-1.519, 4.288, -1.087], [-4.557, 4.288, -1.087], [0.0, 3.079, -1.02], [-3.038, 3.079, -1.02], [0.0, 5.69, -0.913], [-3.038, 5.69, -0.913], [-1.519, 4.504, 0.913], [-4.557, 4.504, 0.913], [-1.519, 1.308, 1.02], [-4.557, 1.308, 1.02], [0.0, 0.099, 1.087], [-3.038, 0.099, 1.087], [-1.519, 2.918, 1.897], [-4.557, 2.918, 1.897], [0.0, 2.961, 2.931], [-3.038, 2.961, 2.931], [0.0, 5.772, 3.02], [-3.038, 5.772, 3.02], [-4.557, 0.006, 4.054], [-1.519, 0.006, 4.054], [0.0, 2.826, 4.864], [-3.038, 2.826, 4.864], [-4.557, 1.616, 4.931], [-1.519, 1.616, 4.931], [-4.565, 4.193, 4.975], [-1.487, 4.217, 5.023], [-3.08, 5.641, 6.765], [-3.036, 3.071, 6.824], [-6.025, 2.982, 6.878], [-6.023, 5.572, 6.995], [-1.546, 4.48, 7.052], [-4.559, 4.345, 7.25], [-2.889, 1.436, 7.61], [-5.852, 1.37, 7.842], [-1.381, 1.588, 8.769], [-4.286, 1.244, 8.834], [-1.922, 4.594, 8.903], [-4.837, 3.958, 9.182], [-0.783, 3.401, 10.209], [-2.676, 0.341, 10.299], [-4.018, 3.356, 10.759], [-2.531, 2.401, 11.149], [-1.027, 5.258, 11.483], [-5.362, 2.326, 11.594], [-4.038, 5.039, 11.649], [-5.592, 0.389, 12.442], [-4.886, 3.485, 14.446], [-1.167, 2.666, 14.464], [-1.402, 4.477, 16.696], [-4.542, 1.653, 16.699], [-4.491, 4.564, 16.711], [-1.456, 1.553, 16.689], [-1.442, 1.629, 19.592], [-4.496, 4.516, 19.653], [-4.471, 1.622, 19.566], [-1.464, 4.518, 19.586]]}}], "notes_on_the_results": {"known_limit": "This design's search didn't favour stoichiometric faces.", "notes": ["in cell 1 one or more of the contact's atoms have at least four O neighbours, as in their oxide, which the mixed layer's thickness can miss; the barrier is that of this reacted interface", "in cell 1 the two interfaces together hold much more O than the semiconductor's formula gives, as the search could add and remove atoms; a real contact with less O to draw on could have another barrier", "the chemical potentials given are in the middle of the range that the two crystals allow; the search could add or remove atoms at those, as if from a reservoir, and the interface energy includes what that gained; had the two crystals been their only source, with pure elements left over, the same cells would give about 1.4 J/m², or less if those elements reacted in turn", "at electron barriers under 0.31 eV the Fermi level is inside r²SCAN's own conduction band, whose electrons may hold the barrier up", "at hole barriers under 0.85 eV the Fermi level is inside r²SCAN's own valence band, whose holes may hold the barrier up", "in its cell the two crystals have mixed, so the interface isn't abrupt: the barrier there is that of the mixed layer found, and not of the contact's own crystal and face, and the interface energy includes the heat of that reaction, as far as this thin cell and short search let it go", "the valence edge is the highest level on the k-mesh, without spin–orbit coupling, so the gap and the hole barrier may be a little over this method's converged values"]}, "run_times": ["structure search with the learned potential PET-MAD, 2 runs (101 to 210 atoms): 462 to 782 s each on 16 vCPUs (AMD EPYC).", "r²SCAN relaxation (101 atoms): 71 s on 16 vCPUs (AMD EPYC).", "r²SCAN single point (101 atoms): 202 s on 16 vCPUs (AMD EPYC)."]}